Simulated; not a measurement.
{"formula": "TlHoTe2", "space_group": "R-3m", "property": "infrared spectrum", "method": {"name": "r²SCAN+rVV10, from the harmonic vibrations at Γ and the Born charges, with the response to a field in r²SCAN", "program": "our DFT code", "known_error": "In our tests of r²SCAN on 200 measured infrared and Raman lines of 41 crystals, half of the frequencies were within 1.6% and nine in ten within 7%, soft ones worst, but no intensity was compared with a measurement; none of those tests used our PAW files with 4f in the core."}, "notes": ["By symmetry, the optical modes are A1g + Eg, seen in Raman spectra alone; and 2A2u + 2Eu, seen in infrared spectra alone.", "Only a few kinds of bond are examined in naming a mode's motion, so it may also stretch others.", "The lines are at their harmonic, transverse frequencies. Stability away from Γ wasn't calculated. Intensities are areas, averaged over directions and for a mole of the formula as it's written. A relative one has the largest as 100, and is null where symmetry forbids the line. Brackets give the direction of the field that is absorbed. Only the main shares of the kinetic energy are given.", "The values leave out spin–orbit coupling.", "The remaining notes are on the crystal's structure and ground state.", "Ho is calculated as trivalent, with its 4f electrons held in the core, so their moment and levels are left out. Its PAW file is pslibrary's, regenerated with an added f projector that was set by agreement with VASP.", "Without spin–orbit coupling, a narrow gap in r²SCAN+rVV10 of a compound of Sb, Te, Hg or Tl can be too wide as well as too narrow.", "With spin–orbit coupling a gap in r²SCAN+rVV10 is usually too narrow, so it needn't be nearer the real one than the gap without.", "The ground state's values with spin–orbit coupling are our DFT code's without it, plus the changes that VASP finds in r²SCAN, since our DFT code can't add it with our PAW files that hold 4f electrons in the core."], "caution": "The crystal's structure or ground state is in some doubt; see the notes after the results.", "structure": {"cell": {"a": 4.384, "c": 24.277}, "sites": [["Tl", "3a", 0, 0, 0], ["Ho", "3b", 0, 0, 0.5], ["Te", "6c", 0, 0, 0.238]], "relaxed_in": "r²SCAN+rVV10", "starting_structure": "a calculated one from the Materials Project"}, "values": {"infrared_active_lines": 4, "strongest_line_cm-1": 106, "its_intensity_km_per_mol": 502, "total_intensity_km_per_mol": 752, "highest_polar_longitudinal_frequency_cm-1": 161, "lines": [{"frequency_cm-1": 44, "symmetry": "Eu (⊥ c)", "relative_intensity": 4, "raman_active": false, "kinetic_energy": "Tl 67%, Ho 18%, Te 15%"}, {"frequency_cm-1": 63, "symmetry": "A2u (∥ c)", "relative_intensity": 23, "raman_active": false, "kinetic_energy": "Tl 65%, Te 30%"}, {"frequency_cm-1": 97, "symmetry": "Eg", "relative_intensity": null, "raman_active": true, "kinetic_energy": "Te 100%"}, {"frequency_cm-1": 106, "symmetry": "Eu (⊥ c)", "relative_intensity": 100, "raman_active": false, "kinetic_energy": "Ho 56%, Te 44%", "motion": "stretches Ho–Te"}, {"frequency_cm-1": 121, "symmetry": "A1g", "relative_intensity": null, "raman_active": true, "kinetic_energy": "Te 100%"}, {"frequency_cm-1": 142, "symmetry": "A2u (∥ c)", "relative_intensity": 22, "raman_active": false, "kinetic_energy": "Ho 69%, Te 29%", "motion": "stretches Ho–Te"}]}, "ground_state": {"method": "r²SCAN+rVV10", "program": "our DFT code", "energy_above_hull_meV_per_atom": 0, "magnetic_order_without_4f_moments": "none"}, "notes_on_the_results": {"notes": ["The Born charges, as means over directions and each element's atoms, are 2.27 for Tl, 3.74 for Ho and −3.00 for Te. A line's dipole needn't follow from the mean Born charges, since their principal values run from 1.76 to 3.27 for Tl and from 2.66 to 4.28 for Ho.", "The remaining notes are on the crystal's structure and ground state.", "The ground state's band edges weren't searched for again with spin–orbit coupling, so its gap with that may be too wide."]}, "run_times": {"this_property": ["Our DFT code, r²SCAN+rVV10 finite-difference Γ-point phonons with their ground state (4 atoms, 108 k-points): 1.8 min on 16 vCPUs (Intel Xeon).", "Our DFT code, r²SCAN DFPT permittivity and Born charges with their ground state (4 atoms, 108 k-points, 864-point k-mesh for the field's response in a reduced basis, 1,176-point k-mesh for the sum of the electric susceptibility): 3.8 min on 4 vCPUs (AMD EPYC).", "Together these used 43 vCPU-minutes."]}}